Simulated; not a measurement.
{"formula": "Ir", "space_group": "Fm-3m", "property": "the elastic constants, and the bulk, shear and Young's moduli", "method": {"name": "small strains, starting from the crystal as relaxed in revPBE+D3", "program": "our DFT code", "run_in": "revPBE+D3", "as_run": ["Our DFT code strained the relaxed crystal, in revPBE+D3."], "in_general": "The cell is strained slightly along each independent direction, its atoms are relaxed, and the elastic constants are read from the stresses, in the ground state's own method and magnetic order. The moduli are Hill's means for a dense polycrystal at 0 K. They say how a perfect crystal gives at first, and nothing of when it yields or breaks. Our DFT code, VASP or ABINIT gives the forces and stresses, and our own scripts fit the constants to them. Outside our DFT code they also relax the atoms, and they correct VASP's stress for its cutoff."}, "notes": ["Our DFT code strained the relaxed crystal, in revPBE+D3."], "structure": {"cell": {"a": 3.825}, "sites": [["Ir", "4a", 0, 0, 0]], "relaxed_in": "revPBE+D3", "starting_structure": "a measured one from the Crystallography Open Database"}, "values": {"bulk_modulus_in_GPa": 388, "shear_modulus_in_GPa": 252, "Young's_modulus_in_GPa": 621}, "notes_on_the_results": {"notes": ["Elastic constants in GPa (atoms relaxed under strains of about 2%): C₁₁ = 650, C₁₂ = 257, C₄₄ = 297.", "A polycrystal, by Hill's mean: bulk modulus 388 GPa, shear modulus 252 GPa, Young's modulus 621 GPa, Poisson's ratio 0.23."]}, "run_times": {"this_calculation": ["Our DFT code, revPBE+D3 relaxation in a fixed cell for the elastic constants, 2 runs (1 atom, 30×30×30 k-mesh, 1 step): 7 to 11 s each on 4 vCPUs (AMD EPYC)."]}}